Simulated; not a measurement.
{"what": "The least recoil energy that knocks Cl off a surface, as in sputtering and in the ion step of plasma atomic layer etching", "surface": "Si(100)-(2×1), with one H on each dimer atom, then modified (H replaced by Cl: 2 in the cell, or 1.7 per nm²)", "kick": "It's given to the Cl atom, along the outward normal.", "series": "Other records change the material, its ending, the modifier, its coverage, the kicked atoms or the angle.", "method": "Born–Oppenheimer molecular dynamics in plane-wave PAW DFT, with r²SCAN in VASP, a cutoff of 400 eV and no dipole correction. It has a shifted 2×2 mesh, Gaussian smearing of 0.08 eV, whose free energy it follows, and the PAW files Cl, H and Si.", "search": "The kicked atoms are given one common velocity, and the rest start still, at 0 K. Velocity Verlet moves them on VASP's forces, with no thermostat and a time step that keeps each move under about 0.1 Å. As bonds stretch, the electrons are solved again from spin-polarised starts, and a lower state is taken. A trial near the threshold then goes back to about where that state became the lower. The energy that it still gains is added to the outward motion of the kicked atoms and their ligands. A trial ends once the leading atom has turned back, or has come clear, with whatever it carries, by 2.5 Å more than the covalent radii's sum and at least 4 Å, or by 0.8 Å less once it's over the whole slab and pulled by under 0.2 eV/Å. One that does neither in 1.6 ps or 700 steps, or that nears the slab's next image, counts as not leaving. One that is clear counts as leaving if it has energy to spare. That is its kinetic energy along the normal, less the binding that remains and the numerical drift of the total energy, of which a hot molecule, or one with atoms that weren't kicked, is charged only its rise's share. The binding comes from the slab and the fragment calculated apart, each neutral and as it stands. Kicks are tried until one that takes it off and one that doesn't lie within 6%. That assumes that a stronger kick never does less, which can fail where the atom runs into others or can take them with it. Where that seemed likely, a weaker kick was tried too.", "limits": "This is one site and one direction, and counts only the first flight. What leaves is taken to be neutral, and the electrons stay in their lowest state that was found. Their total spin is free to change, which a real flight may be too quick for, and would then cost more. There are no vibrations, which would spread the threshold, and no spin–orbit coupling, which would lower it for a heavy open-shell atom. It isn't the ion energy at which sputtering begins, since an ion passes on only part of its energy, and that has to be turned outwards.", "check_against_measurements": "Three thresholds in r²SCAN were checked against electron-beam damage. A threshold's largest part is the energy to free an atom, which was checked by 24 elements' cohesive energies, without zero-point or spin–orbit terms. In r²SCAN those are a mean of 0.36 eV (6%) off, and the differences between elements 0.51 eV (25%), of which 94% have the right sign. The three thresholds meet the marks that were set beforehand, but those differences miss theirs, of 20%, so a comparison between elemental solids is rough. Its bonds to other elements weren't checked.", "slab": "Cl₂H₂₂Si₅₆, over 118 Å². The slab was cut from the bulk crystal, with 7 atomic layers and an H-capped back. The lowest 2 layers and their H are held. Of the surface before its modification: This is the flat monohydride, whereas a wafer that was last cleaned in HF is rougher and richer in H. The modified layer is the lowest, in r²SCAN+rVV10 in our DFT code, of those that learned potentials proposed after 5,462 trial structures. A plasma leaves a layer that is less ordered, and often thicker. Its lattice is r²SCAN+rVV10's, from our DFT code. Its free atoms were relaxed in r²SCAN in VASP, to a largest force of 0.02 eV/Å.", "threshold_in_r²SCAN": {"eV": 4.94, "between_eV": [4.752, 5.013], "found": "where the spare energy vanishes, by interpolation", "the_Cl_leaves_just_above_it_as": "Cl", "ratio_to_the_frozen_removal_energy": 1.19}, "the_kicked_atoms": {"about": "In r²SCAN, before the kick. Bonds are judged by distance, up to 1.25 times the covalent radii's sum, but none is counted between a compound's cations, and only one for an H on a non-metal. Bader's charges scatter by about 0.1 e between like atoms, and divide a bond between the host's own atoms unreliably.", "kicked_mass_Da": 35.5, "depth_of_the_Cl_under_the_highest_atom_Å": 0.0, "bonds_to_the_rest_Å": {"Cl–Si": [2.08]}, "Bader_charges_e": {"the_kicked_Cl": -0.75, "mean_of_the_atoms_that_hold_it": {"Si": 0.62}}, "the_slab's_gap_on_these_k_points_eV": 1.67}, "frozen_removal_energy": {"about": "The energy to take the kicked atoms far away with every atom frozen, theirs and the slab's, as single points on the r²SCAN structure. The slab and the free atoms are each neutral, and each the lowest that a few starting spins led to. The other methods start from r²SCAN's electronic states, and only rVV10 has long-range dispersion. Nothing relaxes, so it's more than a desorption energy.", "eV": {"r²SCAN": 4.14, "r²SCAN+rVV10": 4.24, "PBEsol": 4.4, "RPBE": 3.9, "HSE06": 4.15}, "the_methods": "agree that it costs energy", "spread_eV": 0.5, "spread_%_of_r²SCAN's": 12.1, "moments_in_r²SCAN_μB": {"free Cl": 1, "the slab that is left": 1.0}}, "trials_in_r²SCAN": [{"kick_eV": 4.752, "outcome": "Cl comes clear, but would fall back", "after_fs": 133, "steps_calculated": 62, "highest_rise_Å": 3.02, "kinetic_energy_along_the_normal_eV": 0.18, "binding_that_remains_eV": 0.46, "spare_eV": -0.32, "gained_by_changes_of_spin_state_eV": 0.03, "drift_of_the_total_energy_%_of_the_kick": 0.7}, {"kick_eV": 5.013, "outcome": "Cl leaves", "after_fs": 102, "steps_calculated": 48, "highest_rise_Å": 2.94, "kinetic_energy_along_the_normal_eV": 0.54, "binding_that_remains_eV": 0.38, "spare_eV": 0.13, "gained_by_changes_of_spin_state_eV": 0.02, "drift_of_the_total_energy_%_of_the_kick": 0.7}, {"kick_eV": 6.092, "outcome": "Cl leaves", "after_fs": 72, "steps_calculated": 36, "highest_rise_Å": 2.93, "kinetic_energy_along_the_normal_eV": 1.81, "binding_that_remains_eV": 0.33, "spare_eV": 1.44, "gained_by_changes_of_spin_state_eV": 0.01, "drift_of_the_total_energy_%_of_the_kick": 0.7}], "the_slowest_flight_that_left": {"about": "In r²SCAN, after the kick of 5.013 eV. The rise, the kinetic energy and the pull are along the normal, for the centre of mass of the kicked atoms with any ligands that hung on them, less any that have broken away. Their moment is that within the PAW spheres, which hold only part of it.", "columns": ["fs", "rise_Å", "kinetic_energy_eV", "the_cell's_potential_energy_eV", "pull_back_eV_per_Å", "moment_μB"], "rows": [[10.18, 0.51, 4.09, 0.89, 2.57, 0.0], [22.52, 1.04, 2.77, 2.06, 2.29, 0.0], [35.72, 1.5, 1.81, 2.95, 1.85, 0.0], [55.52, 2.04, 1.01, 3.76, 1.05, 0.35], [77.52, 2.5, 0.68, 4.05, 0.45, 0.46]], "hardest_pull_eV_per_Å": 2.59, "at_a_rise_of_Å": 0.6, "as_Cl_comes_clear": {"angle_from_the_normal_deg": 18, "kinetic_energy_of_its_sideways_motion_eV": 0.06, "kinetic_energy_of_the_slab_eV": 0.32, "largest_move_of_an_atom_of_the_slab_Å": 0.27}}, "least_energy_of_a_particle_that_could_give_the_kick": {"about": "By the kinematics of one elastic head-on collision, from the r²SCAN threshold. They hold only for one direct hit from behind the atom, as by an electron that has crossed a thin foil, and aren't thresholds for a plasma's ions.", "an_ion_eV": {"He": 13.5, "Ne": 5.34, "Ar": 4.96, "Kr": 5.91, "Xe": 7.38}, "an_electron_keV": 74.4}, "tests_of_the_method": {"The frozen removal energy in r²SCAN on a Γ-centred 3×3 mesh": {"eV": 4.14, "difference_eV": 0.0, "difference_%": 0.0}}, "structure": {"about": "In Å, with atoms counted from 0.", "cell": [[10.872, 0.0, 0.0], [0.0, 10.872, 0.0], [0.0, 0.0, 24.9]], "symbols": ["Si", "Si", "Si", "Si", "Si", "Si", "Si", "Si", "Si", "Si", "Si", "Si", "Si", "Si", "Si", "Si", "H", "H", "H", "H", "H", "H", "H", "H", "H", "H", "H", "H", "H", "H", "H", "H", "Si", "Si", "Si", "Si", "Si", "Si", "Si", "Si", "Si", "Si", "Si", "Si", "Si", "Si", "Si", "Si", "Si", "Si", "Si", "Si", "Si", "Si", "Si", "Si", "Si", "Si", "Si", "Si", "Si", "Si", "Si", "Si", "Si", "Si", "Si", "Si", "Si", "Si", "Si", "Si", "H", "H", "Cl", "Cl", "H", "H", "H", "H"], "positions": [[5.436, 5.436, 2.928], [8.154, 8.154, 2.928], [5.436, 0.0, 2.928], [8.154, 2.718, 2.928], [0.0, 5.436, 2.928], [2.718, 8.154, 2.928], [0.0, 0.0, 2.928], [2.718, 2.718, 2.928], [9.513, 6.795, 4.287], [1.359, 9.513, 4.287], [9.513, 1.359, 4.287], [1.359, 4.077, 4.287], [4.077, 6.795, 4.287], [6.795, 9.513, 4.287], [4.077, 1.359, 4.287], [6.795, 4.077, 4.287], [4.63, 4.63, 2.006], [6.242, 6.242, 2.006], [7.348, 7.348, 2.006], [8.959, 8.959, 2.006], [4.632, 10.068, 2.0], [6.239, 0.804, 2.0], [7.35, 1.914, 2.0], [8.957, 3.522, 2.0], [0.804, 6.239, 2.0], [10.068, 4.632, 2.0], [3.522, 8.957, 2.0], [1.914, 7.35, 2.0], [0.806, 0.806, 2.006], [10.066, 10.066, 2.006], [1.912, 1.912, 2.006], [3.524, 3.524, 2.006], [8.177, 5.414, 5.643], [0.025, 8.128, 5.643], [8.128, 0.025, 5.643], [10.849, 2.74, 5.643], [2.696, 5.458, 5.644], [5.414, 8.177, 5.643], [2.74, 10.849, 5.643], [5.458, 2.696, 5.644], [1.361, 6.793, 7.084], [4.077, 9.512, 7.079], [1.359, 1.359, 6.919], [4.077, 4.077, 6.92], [6.795, 6.795, 6.919], [9.513, 9.512, 6.91], [6.793, 1.361, 7.085], [9.512, 4.077, 7.079], [0.005, 5.427, 8.482], [2.727, 8.148, 8.481], [-0.004, -0.005, 8.231], [2.718, 2.717, 8.235], [5.437, 5.436, 8.236], [8.158, 8.158, 8.231], [5.428, 0.004, 8.482], [8.149, 2.726, 8.481], [4.158, 6.716, 9.73], [6.857, 9.434, 9.715], [3.996, 1.436, 9.73], [6.717, 4.157, 9.731], [9.435, 6.856, 9.716], [1.297, 9.59, 9.716], [9.591, 1.296, 9.716], [1.437, 3.995, 9.73], [3.226, 4.927, 10.949], [5.946, 7.646, 10.951], [2.208, 0.504, 10.953], [4.93, 3.223, 10.951], [7.649, 5.944, 10.953], [10.369, 8.655, 10.907], [8.657, 10.367, 10.906], [0.506, 2.206, 10.952], [2.586, 0.115, 12.341], [0.118, 2.584, 12.34], [10.876, 8.149, 12.855], [8.153, 10.872, 12.855], [5.569, 8.034, 12.34], [5.308, 2.843, 12.342], [2.846, 5.306, 12.34], [8.037, 5.565, 12.341]], "held_atoms": [0, 1, 2, 3, 4, 5, 6, 7, 8, 9, 10, 11, 12, 13, 14, 15, 16, 17, 18, 19, 20, 21, 22, 23, 24, 25, 26, 27, 28, 29, 30, 31], "kicked_atoms": [74], "direction_of_the_kick": [0, 0, 1], "moves_of_over_0.2_Å_by_the_end_of_the_trial_at_5.013_eV": {"Si 50": [0.03, -0.11, 0.17], "Si 53": [0.11, -0.03, 0.17], "Si 60": [0.08, 0.01, 0.25], "Si 61": [-0.01, -0.08, 0.26], "Si 69": [-0.01, 0.01, 0.25], "Si 70": [0.0, 0.0, 0.25], "Cl 74": [-0.31, 0.31, 2.94], "Cl 75": [-0.14, 0.14, 0.13]}}, "run_times": ["r²SCAN relaxation in VASP (80 atoms): 414 s on 32 vCPUs (Intel Xeon).", "single point in VASP (r²SCAN), 7 runs (79 to 80 atoms): 60 to 446 s each on 32 vCPUs (AMD EPYC, Intel Xeon).", "single points of a free atom or molecule in VASP, in several spin states (r²SCAN) (1 atoms): 31 s on 16 vCPUs (AMD EPYC).", "a leg of a r²SCAN trajectory in VASP, 4 runs (80 atoms): 854 to 5,149 s each on 32 vCPUs (AMD EPYC, Intel Xeon).", "single points in VASP (r²SCAN, r²SCAN+rVV10, PBEsol, RPBE), 2 runs (79 to 80 atoms): 160 to 341 s each on 32 vCPUs (AMD EPYC).", "single points of a free atom or molecule in VASP, in several spin states (r²SCAN, r²SCAN+rVV10, PBEsol, RPBE) (1 atoms): 41 s on 16 vCPUs (AMD EPYC).", "r²SCAN single point in VASP, with Bader's charges by critic2 (80 atoms): 93 s on 32 vCPUs (AMD EPYC).", "single points in VASP (r²SCAN, HSE06), 2 runs (79 to 80 atoms): 664 to 1,032 s each on 32 vCPUs (AMD EPYC).", "single points of a free atom or molecule in VASP, in several spin states (r²SCAN, HSE06) (1 atoms): 42 s on 16 vCPUs (Intel Xeon)."]}